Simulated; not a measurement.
{"formula": "Mn3IrGe", "space_group": "P2_13", "property": "plasma frequency and Fermi velocity", "method": {"name": "r²SCAN", "program": "The DFT code and BoltzTraP2 26.3.1", "known_error": "In our tests on 28 metals, its plasma frequencies missed the measured ones by 13% in the median and were mostly too high, most of all in the magnets Fe and FeSn, at 1.7 and 2.6 times the measured."}, "notes": ["BoltzTraP2 interpolated the bands from 855 irreducible k-points. The sums over the Fermi surface are at 300 K, without spin–orbit coupling, averaged over magnetic domains. The plasma frequency is Drude's, unscreened. All electrons are taken to have one mean free path λ, which isn't calculated. Correlations that make electrons heavier are left out.", "These are the figures of the magnetic order that is given, and can change much with that order.", "The remaining notes are on the crystal's structure and ground state.", "A non-collinear magnetic order, of which none was calculated, may be lower.", "r²SCAN can give a metal moments that are too large, or that the real one lacks, and can choose the wrong order.", "r²SCAN's large moments on Mn made several metals' volumes over 5% too large in our tests."], "caution": "The crystal's structure or ground state is in some doubt; see the notes after the results.", "values": {"plasma_frequency_eV": 1.98, "rms_fermi_velocity_1e5_m_per_s": 2.17, "resistivity_times_mean_free_path_1e-16_ohm_m2": 30.1, "spin_polarisation_of_current_percent": 15}, "structure": {"cell": {"a": 6.638}, "sites": [["Mn", "12b", 0.0472, 0.1314, 0.7937], ["Ir", "4a", 0.5642, 0.5642, 0.5642], ["Ge", "4a", 0.1891, 0.1891, 0.1891]], "relaxed_in": "r²SCAN", "starting_structure": "a calculated one from the Materials Project"}, "ground_state": {"method": "r²SCAN", "program": "dft", "energy_above_hull_meV_per_atom": 0, "magnetic_order": "ferrimagnetic", "kind_of_order_is_decided_in_this_method": false}, "notes_on_the_results": {"notes": ["The mean plasma frequency is 1.50 eV for the majority spin and 1.29 eV for the minority spin, which add in squares. In these sums the two spins have 0.20 and 0.26 states per eV and atom, with root-mean-square velocities of 2.51 and 1.88 × 10⁵ m/s. With one relaxation time, the current's spin polarisation is 15%, in favour of the majority spin.", "The remaining notes are on the crystal's structure and ground state.", "The magnetic order is undecided, since the lowest states are too close to rank with confidence.", "In its magnetic order, a distortion strains the crystal by up to 1.6% and shifts atoms by up to 0.07 Å, which is averaged out in the structure that is given."]}, "run_times": {"this_property": ["r²SCAN single point with band energies, 13 runs (20 atoms, 432 k-points, spin-polarised): from 98 s (bands at 54 k-points) to 3.4 min (bands at 285 k-points) on 16 vCPUs (AMD EPYC), summing to 36 min.", "BoltzTraP2, band interpolation and Boltzmann transport, 4 runs (20 atoms, 17 bands): from 3 s (128 irreducible k-points) to 13 s (855 irreducible k-points) on 4 vCPUs (AMD EPYC), summing to 24 s.", "Together these used 9.5 vCPU-hours."]}}